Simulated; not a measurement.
{"formula": "CuFeBr2Cl2", "space_group": "P1", "property": "electric field gradients and quadrupole couplings", "method": {"name": "r²SCAN+U+rVV10 (U = 2.5 eV on Fe)", "program": "dft", "known_error": "In our tests on 74 crystals, none a known magnet or with a U, 83 quadrupole couplings lay typically 10% from the measured ones, but small ones can be far off, and in four salts with nearly degenerate d orbitals Fe's Mössbauer splittings were mostly 1.6 to 3 times too large."}, "notes": ["The gradients are for atoms at rest. Vzz is the tensor's principal value of largest size. A coupling is the size of eQVzz/h, for the isotope's tabulated quadrupole moment Q (Stone, IAEA, INDC(NDS)-0833, 2021). A site's number counts its element's sites in the structure's order.", "The gradients are those of the magnetic state, whose order, uneven filling of the orbitals or slight distortion can give a site a gradient or an asymmetry that the structure's symmetry forbids. Where it makes a site's atoms differ, the largest is given. An NQR line leaves out the hyperfine field of that order, which would split it.", "The remaining notes are on the crystal's structure and ground state.", "r²SCAN binds monovalent Cu in halides too weakly against divalent Cu and the metal, by 0.3 to 0.5 eV for each Cu atom in our tests against measurement. So it makes the real CuCl, CuBr and CuI unstable, and halides with less Cu too stable.", "In our tests on five chlorides and bromides, the gap in r²SCAN with a U was up to 1.5 eV too narrow.", "r²SCAN+U+rVV10 can choose the wrong magnetic order, or give one to a crystal that really has none."], "caution": "Some of these results are doubtful; see the notes after them.", "structure": {"cell": {"a": 5.421, "b": 5.423, "c": 6.444, "alpha": 114.19, "beta": 114.29, "gamma": 90.13}, "sites": [["Cu", "1a", 0, 0, 0], ["Fe", "1a", 0.2383, 0.7645, 0.4999], ["Br", "1a", 0.3803, 0.3944, 0.2492], ["Br", "1a", 0.6171, 0.1455, 0.7493], ["Cl", "1a", 0.1272, 0.6439, 0.7477], ["Cl", "1a", 0.8809, 0.8807, 0.2518]], "relaxed_in": "r²SCAN+U+rVV10 (U = 2.5 eV on Fe)", "starting_structure": "a calculated one from the Open Quantum Materials Database"}, "values": {"sites": {"Cu": {"Vzz_1e21_V_per_m2": -1.39, "asymmetry": 0.11, "Vzz_axis": "at 43° to its shortest bond (to Cl)", "isotope": "63Cu", "quadrupole_coupling_size_MHz": 7.41, "highest_NQR_line_MHz": 3.71}, "Fe": {"Vzz_1e21_V_per_m2": 1.32, "asymmetry": 0.15}, "Br1": {"Vzz_1e21_V_per_m2": -20.5, "asymmetry": 0.92, "isotope": "79Br", "quadrupole_coupling_size_MHz": 153, "highest_NQR_line_MHz": 86.4}, "Br2": {"Vzz_1e21_V_per_m2": -20.1, "asymmetry": 0.91, "isotope": "79Br", "quadrupole_coupling_size_MHz": 150, "highest_NQR_line_MHz": 84.8}, "Cl1": {"Vzz_1e21_V_per_m2": 9.41, "asymmetry": 0.96, "isotope": "35Cl", "quadrupole_coupling_size_MHz": 18.6, "highest_NQR_line_MHz": 10.6}, "Cl2": {"Vzz_1e21_V_per_m2": 9.27, "asymmetry": 0.97, "isotope": "35Cl", "quadrupole_coupling_size_MHz": 18.3, "highest_NQR_line_MHz": 10.5}}}, "ground_state": {"method": "r²SCAN+U+rVV10", "program": "dft", "energy_above_hull_meV_per_atom": 92, "magnetic_order": "antiferromagnetic"}, "notes_on_the_results": {"notes": ["By Löwdin's projections, Cu's d orbitals hold 9.78 electrons, and dxy + dx²−y² − (dxz + dyz)/2 − dz² is −0.02, with z along the axis of Vzz. These counts move charge from anions to cations, so they compare only between sites with like neighbours, and to about 0.03 electron. A positive imbalance makes Vzz more positive, but uneven p orbitals, which aren't counted, often outweigh it.", "Where the asymmetry is near 1, Vzz's sign and axis say little."]}, "run_times": {"this_property": ["r²SCAN+U+rVV10 single point with electric field gradients (12 atoms, 147 k-points, spin-polarised): 1.7 min on 16 vCPUs (Intel Xeon).", "r²SCAN+U+rVV10 single point (12 atoms, 147 k-points, spin-polarised): 3.3 min on 16 vCPUs (Intel Xeon).", "Together these used 80 vCPU-minutes."]}}